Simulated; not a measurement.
{"property": "XPS core-level shifts at a defect", "host": "bulk hexagonal BN", "formula": "BN", "space_group": "P6_3/mmc", "defect": "Mg on a site of B next to Mg on a site of B", "symbol": "Mg_B–Mg_B(0)", "charge": 0, "series": ["Core-level shifts of Mg in bulk hexagonal BN", "Core-level shifts of the host's atoms around a guest on a site of B next to Mg on a site of B in bulk hexagonal BN"], "method": "Every value is calculated by DFT, and not measured, in the plane-wave PAW program VASP 6.6.1. The cell has 168 sites, on the measured lattice (Wyckoff, Crystal Structures, volume 1, 1963), with one mean-value k-point, a cutoff of 410 eV and the PAW files B_GW, Mg_GW and N. The start is the lowest state of this charge in an earlier search of many sites, shapes and spins, in r²SCAN and HSE06. Its relaxation is in the meta-GGA r²SCAN, as a closed shell. That state's bonds, charges and core levels are used to choose at most three atoms, within 5.5 Å of the defect. On that structure, r²SCAN, the screened hybrid HSE06 and the GGA PBEsol give each one's binding energy as the difference of two total energies (ΔSCF), without and with a whole core hole. Its electron leaves the cell, the valence electrons relax, and the atoms and the other core electrons are held. The hole has no spin, and there is no spin–orbit coupling. Such an energy holds a constant of the PAW file, so only its shift is given, from a reference in the same supercell. Our own code aligns each cell with the perfect one by its far atoms' core levels, and takes out the potential of a charged defect's images, as Kumagai and Oba's point charges (Phys. Rev. B 89, 195205) in the crystal's calculated static permittivity. Bader charges are from critic2, with the smooth valence density summed in the whole density's basins, so they can differ from all-electron ones. The warm-ups start from neutral atoms' density, which in a charged cell draws a harmless warning from VASP's mixer (BRMIX).", "definitions": "A positive shift is to a higher binding energy. It's that between two peaks of one sample, with one Fermi level, in the limit of few defects. A defect that moves the Fermi level also moves all the peaks together, which isn't counted. A charged defect's own potential is counted, with no screening by free carriers or by a nearby defect of the other sign. The initial-state part is from the Kohn–Sham core level in the ground state, and the screening part is the rest, which is negative where the electrons screen the hole better than at the reference. The final state is the one that an SCF with a closed shell reached, and there are no satellites, widths or intensities. Few atoms lie beside a dilute defect, so a shift doesn't show that its peak could be seen. A small v is a vacancy.", "lab_check": "This method missed its lab check, whose mark was a mean miss of 25%. On 36 shifts of a host's atom with one or two known bonds changed, r²SCAN's mean miss was 0.63 eV, or 56% of the measured shifts' mean size (59% in HSE06 and 52% in PBEsol). Of the 34 that were measured at 0.3 eV or more, it gave 33 the right sign and 1 almost no shift, but it gave the smaller shift of Si–H in silicon the wrong sign. All are lines of O, C, Si, Ge or As, so no metal's line was checked, and none was measured at a lone defect in a bulk crystal. They are of the same bond at a surface, at an interface or in a film, where its strain, screening and charge differ. Our shift was too large in 13 of the 14 where our defect was charged (mostly O–H), and too small in 15 of the 22 where it was neutral. On 6 shifts between two forms of a guest, mostly in heavily doped or implanted samples, r²SCAN's mean miss was 2.55 eV (89%), with every sign right. Most of that miss is from two shifts in SiO₂ between forms of opposite charge, which it made about 2.5 times too large.", "known_error": "In our tests in r²SCAN, a cell about twice as large moved 35 shifts at 16 charged defects by a mean 0.02 eV (1.5% of their mean size) and at most 0.08, and 12 shifts at 6 neutral ones by a mean 0.04 eV (6%) and at most 0.15, at a deep defect in silicon. A cutoff of 600 eV with harder PAW files for the light elements moved 20 shifts by a mean 0.01 eV (0.7%). Like atoms' core levels in the perfect cells differ by up to 0.04 eV, and mostly by under 0.01, so a shift of under 0.1 eV means little. Searching 61 defects again, with three times the random moves, found a lower state at 7 of their 183 stable charges (4%).", "notes": ["In our test on one pair of gas molecules, the frozen core of this PAW file for Mg made the Mg 2p shift 13% larger than all-electron ΔSCF's in PySCF."], "lines": [{"line": "Mg 2p", "atom": "Mg1", "which": "the defect's own Mg", "neighbours_in_r²SCAN": "4 N at 1.98 to 2.24 Å", "Bader_charge_in_r²SCAN_e": 1.63, "against": "the line of Mg_B(-1) in the same crystal", "shift_eV": {"r²SCAN": 2.71, "HSE06": 2.75, "PBEsol": 2.61}, "agreement_between_methods": "The three methods agree on the sign. They span 0.14 eV, or 5% of their mean size.", "parts_in_r²SCAN_eV": {"initial_state": 2.68, "screening": 0.03}, "alignment_and_images_included_in_r²SCAN_eV": 0.71, "reference_sites_in_r²SCAN": [{"neighbours": "4 N at 1.88 to 2.23 Å", "Bader_charge_e": 1.6}]}, {"line": "Mg 2p", "atom": "Mg2", "which": "the defect's own Mg", "neighbours_in_r²SCAN": "5 N at 1.95 to 2.43 Å and 2 B at 2.34 to 2.43 Å", "Bader_charge_in_r²SCAN_e": 1.64, "against": "the line of Mg_B(-1) in the same crystal", "shift_eV": {"r²SCAN": 2.8, "HSE06": 2.83, "PBEsol": 2.65}, "agreement_between_methods": "The three methods agree on the sign. They span 0.18 eV, or 7% of their mean size.", "parts_in_r²SCAN_eV": {"initial_state": 2.76, "screening": 0.04}, "alignment_and_images_included_in_r²SCAN_eV": 0.71, "reference_sites_in_r²SCAN": [{"neighbours": "4 N at 1.88 to 2.23 Å", "Bader_charge_e": 1.6}]}, {"line": "N 1s", "atom": "N3", "which": "the N whose bonds the defect changes most, or one of several such, which is on or near a site of its own, 1.0 Å from the nearest part of the defect", "neighbours_in_r²SCAN": "1 B at 1.46 Å, 1 N at 1.57 Å and 2 Mg at 2.03 to 2.08 Å", "Bader_charge_in_r²SCAN_e": -1.44, "against": "the line of N in the perfect crystal", "shift_eV": {"r²SCAN": 0.0, "HSE06": 0.06, "PBEsol": 0.05}, "agreement_between_methods": "The three methods agree that it's within 0.1 eV of zero. They span 0.06 eV.", "parts_in_r²SCAN_eV": {"initial_state": 0.53, "screening": -0.53}, "alignment_and_images_included_in_r²SCAN_eV": 0.07, "reference_sites_in_r²SCAN": [{"neighbours": "3 B at 1.45 Å", "Bader_charge_e": -2.22}]}], "structure_in_r²SCAN": {"shape": "One Mg lies between the sites, with 4 N at 1.98 to 2.24 Å. One Mg lies between the sites, with 5 N at 1.95 to 2.43 Å and 2 B at 2.34 to 2.43 Å. A 3-fold site of B is empty, 2.38 Å from the Mg and 1.83 Å from the Mg. A 3-fold site of B is empty, 1.11 Å from the Mg and 1.96 Å from the Mg. The two empty sites are 2.50 Å apart. Those two atoms are 2.61 Å apart. Of the host's other atoms, these have drawn together: N–N from 2.50 to 1.57 Å.", "largest_force_eV_per_Å": 0.03, "triplet_above_the_closed_shell_at_this_structure_and_k_point_eV": 4.26, "nearest_and_most_shifted_atoms": {"columns": "atom, x, y and z (Å from the defect's middle), Bader charge (e), and initial-state shift (eV; B 1s, Mg 2p and N 1s) from its own site in the perfect crystal, or for one of the defect's own atoms from its reference", "rows": ["Mg1 -0.328 -0.599 -1.123 +1.63 +2.68", "Mg2 0.357 0.131 1.291 +1.64 +2.76", "N3 -0.386 1.269 -0.221 -1.44 +0.53", "N4 0.353 2.659 -0.189 -1.51 +1.20", "N5 -1.886 -1.527 -0.325 -2.20 -1.80", "N6 0.810 -1.602 0.214 -2.25 -1.57", "N7 2.117 0.415 0.512 -2.19 -2.40", "N8 -0.643 -0.832 -3.332 -2.27 +1.04", "B9 1.745 3.278 -0.117 +2.18 +0.73", "B10 2.094 -0.954 0.168 +2.19 -1.51", "N11 0.596 1.322 3.319 -2.25 +0.90", "B12 -1.852 -2.934 -0.148 +2.21 -0.65", "B13 -0.675 0.620 3.432 +2.19 +0.74", "N14 -0.646 -0.828 3.289 -2.25 +0.91", "B15 -3.077 -0.806 -0.189 +2.21 -0.71", "B16 -1.825 1.534 -0.176 +2.16 -0.41", "B17 3.181 1.187 0.094 +2.22 -1.08"]}, "references": {"Mg_B(-1)": "One Mg lies between the sites, with 4 N at 1.88 to 2.23 Å. A 3-fold site of B is empty, 1.11 Å from the Mg."}, "primitive_cell_Å": ["2.5040 0.0000 0.0000", "-1.2520 2.1685 0.0000", "0.0000 0.0000 6.6610"], "supercell_matrix": [[-2, 3, -1], [-2, 3, 1], [5, 3, -1]], "nearest_image_Å": 12.8}, "run_times": ["r²SCAN relaxation in VASP, with core levels and a triplet's single point, 2 runs (168 atoms): 392 to 1,703 s each on 16 vCPUs (AMD EPYC).", "r²SCAN relaxation of the perfect cell in VASP, with core levels (168 atoms): 107 s on 16 vCPUs (AMD EPYC).", "r²SCAN single point in VASP, and its Bader charges in critic2, 3 runs (168 atoms): 129 to 213 s each on 16 vCPUs (AMD EPYC, Intel Xeon).", "r²SCAN single points without a core hole and with each, in VASP, from a semilocal warm-up, 3 runs (168 atoms): 430 to 639 s each on 16 vCPUs (AMD EPYC).", "HSE06 single point without a core hole, in VASP, from a semilocal warm-up, 3 runs (168 atoms): 500 to 569 s each on 16 vCPUs (AMD EPYC, Intel Xeon).", "HSE06 single point with a core hole, in VASP, from a semilocal warm-up, 5 runs (168 atoms): 324 to 521 s each on 16 vCPUs (AMD EPYC).", "PBEsol single points without a core hole and with each, in VASP, from a semilocal warm-up, 3 runs (168 atoms): 134 to 306 s each on 16 vCPUs (AMD EPYC).", "PBEsol single point without a core hole, in VASP, from a semilocal warm-up (168 atoms): 57 s on 16 vCPUs (AMD EPYC)."]}